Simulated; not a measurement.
{"formula": "Eu2ScNbO7", "space_group": "Imma", "property": "Bader charges", "method": {"name": "r²SCAN, with Bader's analysis of the density", "program": "our DFT code", "known_error": "In our tests on over 100 crystals, our DFT code's and VASP's mean charges of an element differed by 0.01 e in the median, and by about 0.3 e at most, in perchlorates, where our DFT code's match a calculation with all the electrons."}, "notes": ["A Bader charge is not an oxidation state: in a salt it's usually smaller, and in an alloy it also counts how the atoms share the space.", "Our own script averages the atoms' charges, and gives any maximum of the density on a bond between two like atoms of a non-metal or metalloid to those atoms.", "The remaining notes are on the crystal's structure and ground state.", "r²SCAN puts Eu's filled 4f levels too high, which narrows the gap of a compound of divalent Eu or closes it, and its volume can be 5% too small. It also binds trivalent Eu too weakly, by about 0.6 eV for each Eu atom beyond its usual error, in our test against measurement.", "Beside the open 4f shell of trivalent Ce, Eu or Yb, the gap in r²SCAN usually opens at the 4f levels, and was 4 to 8 times too narrow in our tests on five oxides.", "r²SCAN can choose the wrong magnetic order, or give one to a crystal that really has none."], "caution": "The crystal's structure or ground state is in some doubt; see the notes after the results.", "structure": {"cell": {"a": 7.321, "b": 7.473, "c": 10.441}, "sites": [["Eu", "4a", 0, 0, 0], ["Eu", "4c", 0.25, 0.25, 0.25], ["Sc", "4d", 0.25, 0.25, 0.75], ["Nb", "4b", 0, 0, 0.5], ["O", "4e", 0, 0.25, 0.1295], ["O", "4e", 0, 0.25, 0.4325], ["O", "4e", 0, 0.25, 0.8487], ["O", "16j", 0.199, 0.0338, 0.625]], "relaxed_in": "r²SCAN", "starting_structure": "a calculated one from the Alexandria database"}, "values": {"mean_charges_e": {"Eu": 2.09, "Sc": 2.13, "Nb": 2.91, "O": -1.32}, "mean_basin_volumes_Å3": {"Eu": 15.1, "Sc": 8.4, "Nb": 8.8, "O": 13.6}}, "ground_state": {"method": "r²SCAN", "program": "our DFT code", "energy_above_hull_meV_per_atom": 7, "magnetic_order": "ferromagnetic"}, "notes_on_the_results": {"notes": ["The remaining notes are on the crystal's structure and ground state.", "Its Eu has a moment of about 6 μB, which marks it as trivalent, or nearly so. The real trivalent ion has no moment in its ground state, since its orbital moment, which is left out here, cancels its spin. r²SCAN also puts its one empty majority-spin 4f level at or just above the Fermi level, which closes any real gap or makes it far too narrow."]}, "run_times": {"this_property": ["Our DFT code, r²SCAN single point with Bader charges (22 atoms, 160 k-points, spin-polarised): 38 s on 16 vCPUs (AMD EPYC)."]}}